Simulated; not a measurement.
{"formula": "RuGe", "space_group": "P2_13", "property": "refractive index and optical absorption", "method": {"name": "r²SCAN by independent particles, moved to HSE06's gap, without excitons, local fields, phonons or spin–orbit coupling", "program": "dft", "known_error": "In our test on pyrite, in which so large a shift was set by d levels, this method put the edge of absorption over 1 eV too high."}, "notes": ["The onsets share the error of HSE06's gap. In our tests on 13 compounds of Ru, Rh or Os without moments, to which it gave under 2.3 eV, HSE06's gap was always wider than the measured one, by 0.35 eV on average.", "Coordinates of k are in the reciprocal axes of the conventional cell.", "The remaining notes are on the crystal's structure and ground state.", "In an intermetallic compound, boride, carbide or silicide of a transition metal, the gap in r²SCAN can be too wide as well as too narrow."], "caution": "Some of these results are doubtful; see the notes after them.", "structure": {"cell": {"a": 4.854}, "sites": [["Ru", "4a", 0.3727, 0.3727, 0.3727], ["Ge", "4a", 0.6639, 0.6639, 0.6639]], "relaxed_in": "r²SCAN", "starting_structure": "a calculated one from the Materials Project"}, "values": {"refractive_index_at_long_wavelengths": 5.66, "electronic_permittivity": 32.0, "refractive_index_at_589_nm": 5.26, "abbe_number": null, "onset_of_direct_absorption_at_1_per_μm_eV": 0.7, "onset_above_band_gap_eV": 0.09, "onset_of_direct_absorption_at_10_per_μm_eV": 0.7, "direct_absorption_at_589_nm_per_μm": 48, "efficiency_of_an_ideal_solar_cell_0.5_μm_thick_by_direct_absorption_percent": 19.1}, "ground_state": {"method": "r²SCAN", "program": "dft", "energy_above_hull_meV_per_atom": 7, "magnetic_order": "none"}, "notes_on_the_results": {"notes": ["The shift to HSE06's gap, of 0.41 eV, is probably set by d or f levels. It would then be false for the other transitions, and this spectrum far from the real one.", "Every transition is moved up by 0.41 eV, which makes the least direct gap 0.70 eV, as in HSE06. The band gap in HSE06 is 0.61 eV, and without phonons nothing is absorbed between the two.", "The transition across r²SCAN's least direct gap, at a point near k = (0.34, 0, 0.1), is weak: its Kane energy 2|p|²/m is 0.06 eV, as a mean over polarisations. The first transition at that point whose mean Kane energy is 1 eV or more lies 2.71 eV higher. But absorption is strong just above that gap, so the transition across the least direct gap doesn't describe the edge.", "Up to 8 eV, the mean ε₂, smoothed, has 5 peaks, of which the lowest in energy and the most prominent are 26 at 0.8 eV, 28 at 2.6 eV, 16 at 4.9 eV and 15 at 6.3 eV.", "Light of 589 nm lies above the direct gap, so the index there is the real part of a complex one, which we haven't tested and which can change fast with the wavelength. The index doesn't rise from 656 nm to 486, where it is 5.38 and 5.19, so it has no Abbe number.", "Sunlight (AM1.5G) offers 61.8 mA/cm² above the band gap of 0.61 eV, of which a film 500 nm thick on a mirror, with no reflection at its front, absorbs 60.7. With only the radiative loss of a perfect absorber with that gap, a film's efficiency would be 19.1%. That is as uncertain as the absorption near the edge.", "The shift exceeds the gap that it corrects, so the strength of the absorption near the edge is uncertain.", "Spin–orbit coupling, which is left out, narrows the least direct gap by 0.11 eV, and may move the onsets by as much.", "The remaining notes are on the crystal's structure and ground state.", "Learned potentials relaxed some other structures of this formula and put them higher, and DFT didn't calculate them, so one may still be lower."]}, "run_times": {"this_property": ["HSE06 single point with band energies, 4 runs (8 atoms, 128 k-points): from 23 s (bands at 2 k-points) to 2.1 min (bands at 15 k-points) on 16 vCPUs, summing to 5.9 min.", "r²SCAN single point with independent-particle optics, 2 runs (8 atoms, 250 k-points): 20 s (1 k-point for the optics, 30 empty bands) and 1.9 min (45 empty bands) on 4 vCPUs.", "Together these used 1.7 vCPU-hours."]}}